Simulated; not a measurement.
{"formula": "Ni4Pt", "space_group": "Imma", "property": "Bader charges", "method": {"name": "r²SCAN, with Bader's analysis of the density", "program": "our DFT code", "known_error": "In our tests on over 100 crystals, our DFT code's and VASP's mean charges of an element differed by 0.01 e in the median, and by about 0.3 e at most, in perchlorates, where our DFT code's match a calculation with all the electrons."}, "notes": ["Sites are numbered by element in the order of the structure's list, and are given only where an element's atoms differ by 0.05 e or more.", "A Bader charge is not an oxidation state: in a salt it's usually smaller, and in an alloy it also counts how the atoms share the space.", "Our own script averages the atoms' charges, and gives any maximum of the density on a bond between two like atoms of a non-metal or metalloid to those atoms.", "Electrons between the atoms, as in an electride, count as an atom's unless the density has a maximum there.", "The values leave out spin–orbit coupling.", "The remaining notes are on the crystal's structure and ground state.", "Another structure of this formula, one from Alexandria in space group I4/m, lies 68 meV per atom below the crystal.", "r²SCAN can give a metal moments that are too large, or that the real one lacks, and can choose the wrong order."], "structure": {"cell": {"a": 3.865, "b": 5.01, "c": 12.053}, "sites": [["Ni", "4a", 0, 0, 0], ["Ni", "4e", 0, 0.25, 0.3895], ["Ni", "8h", 0, 0.0092, 0.1974], ["Pt", "4e", 0, 0.25, 0.6031]], "relaxed_in": "r²SCAN", "starting_structure": "a calculated one from the Alexandria database"}, "values": {"mean_charges_e": {"Ni": 0.17, "Pt": -0.67}, "charges_of_unlike_sites_e": {"Ni1": 0.22, "Ni2": 0.22, "Ni3": 0.12}, "mean_basin_volumes_Å3": {"Ni": 10.4, "Pt": 16.9}}, "ground_state": {"method": "r²SCAN", "program": "our DFT code", "energy_above_hull_meV_per_atom": 73, "magnetic_order": "ferromagnetic"}, "run_times": {"this_property": ["Our DFT code, r²SCAN single point with Bader charges (10 atoms, 800 k-points, spin-polarised): 58 s on 16 vCPUs (AMD EPYC)."]}}